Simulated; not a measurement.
{"formula": "MgBe2Se3", "space_group": "Cc", "property": "shifts of the vibrations at Γ with pressure", "method": {"name": "harmonic modes at Γ, from force constants by perturbation theory in r²SCAN, in cells with 2% less and more volume, with the shape and atoms relaxed", "program": "The DFT code, with our own scripts for the modes and their slopes", "known_error": "In our tests on 14 insulators without moments, half of 62 measured slopes, all under 10 cm⁻¹ per GPa, were met within 0.4, and nine in ten within 1.1."}, "notes": ["A Grüneisen parameter is −d ln ν/d ln V, and a slope is that times the frequency over the bulk modulus, both at zero pressure and 0 K.", "In our tests, two codes' Grüneisen parameters differed by up to 0.15 for lines above 170 cm⁻¹, and mostly by up to 0.4 for those from 90 to 150, and none under 90 was compared. For a line near 90 cm⁻¹ that pressure softens fast, they were −5.9 and −4.4.", "Polar modes are taken at their transverse frequencies.", "The cell's angles change too, so the axes' changes needn't add up to the volume's.", "The remaining notes are on the crystal's structure and ground state.", "The gap in r²SCAN is typically 20 to 30% too narrow, by our tests."], "values": {"highest_mode_slope_cm-1_per_GPa": 9.8, "highest_mode_gruneisen_parameter": 1.29, "least_gruneisen_parameter_of_modes_from_50_cm-1": -0.6, "modes": [{"frequency_cm-1": 81, "symmetry": "A″", "allowed_in": "Raman and infrared", "gruneisen_parameter": -0.6, "slope_cm-1_per_GPa": -0.8, "kinetic_energy_and_motion": "Se 82%"}, {"frequency_cm-1": 84, "symmetry": "A′", "allowed_in": "Raman and infrared", "gruneisen_parameter": -0.5, "slope_cm-1_per_GPa": -0.6, "kinetic_energy_and_motion": "Se 83%"}, {"frequency_cm-1": 101, "symmetry": "A″", "allowed_in": "Raman and infrared", "gruneisen_parameter": -0.5, "slope_cm-1_per_GPa": -0.7, "kinetic_energy_and_motion": "Se 83%"}, {"frequency_cm-1": 108, "symmetry": "A′", "allowed_in": "Raman and infrared", "gruneisen_parameter": -0.2, "slope_cm-1_per_GPa": -0.4, "kinetic_energy_and_motion": "Se 84%"}, {"frequency_cm-1": 125, "symmetry": "A″", "allowed_in": "Raman and infrared", "gruneisen_parameter": 0.1, "slope_cm-1_per_GPa": 0.2, "kinetic_energy_and_motion": "Se 89%"}, {"frequency_cm-1": 129, "symmetry": "A′", "allowed_in": "Raman and infrared", "gruneisen_parameter": 0.1, "slope_cm-1_per_GPa": 0.1, "kinetic_energy_and_motion": "Se 86%"}, {"frequency_cm-1": 148, "symmetry": "A″", "allowed_in": "Raman and infrared", "gruneisen_parameter": 0.2, "slope_cm-1_per_GPa": 0.6, "kinetic_energy_and_motion": "Se 86%"}, {"frequency_cm-1": 149, "symmetry": "A′", "allowed_in": "Raman and infrared", "gruneisen_parameter": 0.3, "slope_cm-1_per_GPa": 0.7, "kinetic_energy_and_motion": "Se 88%"}, {"frequency_cm-1": 162, "symmetry": "A′", "allowed_in": "Raman and infrared", "gruneisen_parameter": 0.3, "slope_cm-1_per_GPa": 0.7, "kinetic_energy_and_motion": "Se 90%"}, {"frequency_cm-1": 166, "symmetry": "A″", "allowed_in": "Raman and infrared", "gruneisen_parameter": 0.4, "slope_cm-1_per_GPa": 1.1, "kinetic_energy_and_motion": "Se 90%"}, {"frequency_cm-1": 175, "symmetry": "A″", "allowed_in": "Raman and infrared", "gruneisen_parameter": 0.92, "slope_cm-1_per_GPa": 2.4, "kinetic_energy_and_motion": "Se 98%"}, {"frequency_cm-1": 181, "symmetry": "A′", "allowed_in": "Raman and infrared", "gruneisen_parameter": 0.87, "slope_cm-1_per_GPa": 2.4, "kinetic_energy_and_motion": "Se 97%"}, {"frequency_cm-1": 191, "symmetry": "A″", "allowed_in": "Raman and infrared", "gruneisen_parameter": 1.18, "slope_cm-1_per_GPa": 3.4, "kinetic_energy_and_motion": "Se 99%"}, {"frequency_cm-1": 195, "symmetry": "A′", "allowed_in": "Raman and infrared", "gruneisen_parameter": 1.12, "slope_cm-1_per_GPa": 3.3, "kinetic_energy_and_motion": "Se 99%"}, {"frequency_cm-1": 200, "symmetry": "A″", "allowed_in": "Raman and infrared", "gruneisen_parameter": 1.05, "slope_cm-1_per_GPa": 3.1, "kinetic_energy_and_motion": "Se 98%"}, {"frequency_cm-1": 287, "symmetry": "A′", "allowed_in": "Raman and infrared", "gruneisen_parameter": 1.41, "slope_cm-1_per_GPa": 6.0, "kinetic_energy_and_motion": "Mg 72%, Se 28%"}, {"frequency_cm-1": 294, "symmetry": "A″", "allowed_in": "Raman and infrared", "gruneisen_parameter": 1.56, "slope_cm-1_per_GPa": 6.8, "kinetic_energy_and_motion": "Mg 76%, Se 24%"}, {"frequency_cm-1": 302, "symmetry": "A′", "allowed_in": "Raman and infrared", "gruneisen_parameter": 1.37, "slope_cm-1_per_GPa": 6.2, "kinetic_energy_and_motion": "Mg 79%, Se 21%"}, {"frequency_cm-1": 306, "symmetry": "A″", "allowed_in": "Raman and infrared", "gruneisen_parameter": 1.48, "slope_cm-1_per_GPa": 6.8, "kinetic_energy_and_motion": "Mg 78%, Se 21%"}, {"frequency_cm-1": 309, "symmetry": "A′", "allowed_in": "Raman and infrared", "gruneisen_parameter": 1.54, "slope_cm-1_per_GPa": 7.1, "kinetic_energy_and_motion": "Mg 79%, Se 20%"}, {"frequency_cm-1": 310, "symmetry": "A″", "allowed_in": "Raman and infrared", "gruneisen_parameter": 1.27, "slope_cm-1_per_GPa": 5.9, "kinetic_energy_and_motion": "Mg 79%, Se 20%"}, {"frequency_cm-1": 384, "symmetry": "A′", "allowed_in": "Raman and infrared", "gruneisen_parameter": 2.36, "slope_cm-1_per_GPa": 13.5, "kinetic_energy_and_motion": "Be 92%; stretches Be–Se"}, {"frequency_cm-1": 406, "symmetry": "A″", "allowed_in": "Raman and infrared", "gruneisen_parameter": 1.9, "slope_cm-1_per_GPa": 11.5, "kinetic_energy_and_motion": "Be 93%; stretches Be–Se"}, {"frequency_cm-1": 416, "symmetry": "A′", "allowed_in": "Raman and infrared", "gruneisen_parameter": 2.07, "slope_cm-1_per_GPa": 12.9, "kinetic_energy_and_motion": "Be 94%; stretches Be–Se"}, {"frequency_cm-1": 418, "symmetry": "A″", "allowed_in": "Raman and infrared", "gruneisen_parameter": 2.07, "slope_cm-1_per_GPa": 12.9, "kinetic_energy_and_motion": "Be 95%; stretches Be–Se"}, {"frequency_cm-1": 439, "symmetry": "A′", "allowed_in": "Raman and infrared", "gruneisen_parameter": 1.84, "slope_cm-1_per_GPa": 12.1, "kinetic_energy_and_motion": "Be 91%; stretches Be–Se"}, {"frequency_cm-1": 461, "symmetry": "A″", "allowed_in": "Raman and infrared", "gruneisen_parameter": 1.59, "slope_cm-1_per_GPa": 10.9, "kinetic_energy_and_motion": "Be 92%; stretches Be–Se"}, {"frequency_cm-1": 462, "symmetry": "A′", "allowed_in": "Raman and infrared", "gruneisen_parameter": 1.55, "slope_cm-1_per_GPa": 10.7, "kinetic_energy_and_motion": "Be 92%; stretches Be–Se"}, {"frequency_cm-1": 473, "symmetry": "A″", "allowed_in": "Raman and infrared", "gruneisen_parameter": 1.35, "slope_cm-1_per_GPa": 9.6, "kinetic_energy_and_motion": "Be 97%; stretches Be–Se"}, {"frequency_cm-1": 487, "symmetry": "A″", "allowed_in": "Raman and infrared", "gruneisen_parameter": 1.23, "slope_cm-1_per_GPa": 9.0, "kinetic_energy_and_motion": "Be 95%; stretches Be–Se"}, {"frequency_cm-1": 491, "symmetry": "A′", "allowed_in": "Raman and infrared", "gruneisen_parameter": 1.17, "slope_cm-1_per_GPa": 8.6, "kinetic_energy_and_motion": "Be 97%; stretches Be–Se"}, {"frequency_cm-1": 507, "symmetry": "A′", "allowed_in": "Raman and infrared", "gruneisen_parameter": 1.09, "slope_cm-1_per_GPa": 8.2, "kinetic_energy_and_motion": "Be 97%; stretches Be–Se"}, {"frequency_cm-1": 507, "symmetry": "A″", "allowed_in": "Raman and infrared", "gruneisen_parameter": 1.29, "slope_cm-1_per_GPa": 9.8, "kinetic_energy_and_motion": "Be 98%; stretches Be–Se"}], "bulk_modulus_GPa": 67, "percent_change_of_axes_for_1_percent_of_volume": {"a": 0.34, "b": 0.3, "c": 0.37}}, "structure": {"cell": {"a": 6.624, "b": 11.589, "c": 6.565, "beta": 108.44}, "sites": [["Mg", "4a", 0, 0.0877, 0], ["Be", "4a", 0.0024, 0.4167, 0.9946], ["Be", "4a", 0.4961, 0.2431, 0.9937], ["Se", "4a", 0.3549, 0.3986, 0.0964], ["Se", "4a", 0.3594, 0.2315, 0.6274], ["Se", "4a", 0.4054, 0.0803, 0.1305]], "relaxed_in": "r²SCAN", "starting_structure": "a calculated one from the Alexandria database"}, "ground_state": {"method": "r²SCAN", "program": "dft", "energy_above_hull_meV_per_atom": 51, "magnetic_order": "none"}, "notes_on_the_results": {"notes": ["A separate calculation of its harmonic spectrum, by frozen waves, found no imaginary mode at its own wavevectors."]}, "run_times": {"this_property": ["r²SCAN relaxation in a fixed cell, 7 runs (12 atoms, 192 k-points): from 20 s (1 step) to 38 s (3 steps) on 16 vCPUs (AMD EPYC), summing to 3.2 min.", "r²SCAN DFPT Γ-point phonons with their ground state, 3 runs (12 atoms, 36 k-points): 17 to 38 s each on 16 vCPUs, summing to 83 s.", "Together these used 73 vCPU-minutes."]}}